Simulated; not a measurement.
{"formula": "NaLuS2", "space_group": "R-3m", "property": "relaxed structure and ground state", "method": {"name": "HSEsol", "program": "dft", "in_general": "The crystal is relaxed with density functional theory in a plane-wave PAW code, using HSEsol, a hybrid of PBEsol with a quarter of exact exchange at short range, with spin. DFT starts from a learned potential's guess (PET-MAD or PET-OMat) where that lies near the starting structure, and from the starting structure too where the guess goes far. A few collinear magnetic orders are tried wherever a moment survives, and the relaxation keeps the starting symmetry unless such an order lowers it. All this is at 0 K, for perfectly ordered crystals, without zero-point energy, spin–orbit coupling, a Hubbard U or long-range dispersion forces. Here r²SCAN relaxes each crystal first and searches its magnetic orders. HSEsol then relaxes it again on a coarser k-mesh, and its energy is corrected to the usual mesh by the change that r²SCAN shows between the two. In HSE06, where we tested it, that leaves an error of about 2 meV per atom in an insulator, and up to 20 in a metal. Where both functionals give a crystal no moments and a gap of over 0.15 eV, and r²SCAN shows that the coarser mesh displaces its structure, that is corrected in the same way.", "caveats": ["HSEsol keeps HSE06's screening length, which HSE06's authors chose partly by its agreement with 13 solids' measured band gaps, and this crystal may have been among them."]}, "values": {"volume_Å3_per_atom": 21.24, "density_g_per_cm3": 5.12, "formation_energy_eV_per_atom": -2.04, "band_gap_eV": 3.12, "least_direct_gap_eV": 4.21, "magnetic_order": "none"}, "structure": {"cell": {"a": 3.862, "c": 19.729}, "sites": [["Na", "3a", 0, 0, 0], ["Lu", "3b", 0, 0, 0.5], ["S", "6c", 0, 0, 0.2415]], "relaxed_in": "HSEsol", "starting_structure": "a measured one from the Crystallography Open Database", "before_relaxation": {"space_group": "R-3m", "cell": {"a": 3.891, "c": 19.85}, "sites": [["Na", "3a", 0, 0, 0], ["Lu", "3b", 0, 0, 0.5], ["S", "6c", 0, 0, 0.2415]]}}, "measured": ["Measured at 300 K: a = 3.891 Å and c = 19.850 Å (Fábry et al., Acta Crystallographica C, 2014; COD 2019541). The relaxed volume is 2.1% smaller. In the measured cell, the relaxed fractional coordinates put every atom within 0.01 Å of its measured place."], "notes_on_the_results": {"notes": ["Relaxed NaLuS₂: space group R-3m, 4 atoms in the primitive cell, 21.24 Å³ per atom, 5.12 g/cm³", "Neighbours: Na has 6 S at 2.87 Å [NaS₆ octahedron, angles 84 to 96°]. Lu has 6 S at 2.67 Å [LuS₆ octahedron]. S has 3 Lu at 2.67 Å and 3 Na at 2.87 Å. The shortest Na–Na distance is 3.86 Å, Lu–Lu 3.86 Å and Na–Lu 3.97 Å.", "Formation energy: −2.040 eV per atom, from bcc Na (space group Im-3m), hcp Lu (space group P6_3/mmc, ferromagnetic in the lowest state that our search found in HSEsol, unlike the real metal) and orthorhombic S₈ (space group Fddd).", "Magnetism: no moments.", "r²SCAN had relaxed the crystal to 21.60 Å³ per atom.", "Band gap (HSEsol): 3.12 eV, indirect, from Γ to the zone-boundary point k = (0, 0.5, 1). The least direct gap is 4.21 eV, at the zone-boundary point k = (0, 0.5, 1). On this structure r²SCAN's gap is 2.63 eV, and its least direct gap is 3.64 eV. Here k is in the reciprocal axes of the conventional cell."]}, "run_times": {"this_calculation": ["r²SCAN single point, 4 runs (4 atoms): from 3 s to 6 s (both of those: 500 k-points) on 4 vCPUs, summing to 17 s.", "r²SCAN relaxation (4 atoms, 108 k-points, 5 steps): 5 s on 4 vCPUs (Intel Xeon 6975P-C).", "HSEsol relaxation (4 atoms, 64 k-points, 5 steps): 28 s on 16 vCPUs (AMD EPYC).", "r²SCAN single point with band energies, 2 runs (4 atoms, 108 k-points): 2 s (bands at 8 k-points) and 4 s (bands at 88 k-points) on 4 vCPUs (AMD EPYC).", "HSEsol single point (4 atoms, 108 k-points): 6 s on 16 vCPUs (AMD EPYC).", "Together these used 11 vCPU-minutes."]}}